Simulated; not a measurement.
{"formula": "Zr4Zn", "space_group": "I4/m", "property": "relaxed structure and formation energy", "method": {"name": "r²SCAN", "program": "dft", "known_error": "On alloys and other crystals with few anions or none in our tests, it missed measured formation enthalpies by 0.05 eV per atom and volumes by 1.5% on average. Its competing phases and elements may have used any of our builds. Put on one zero, their energies agreed within 0.13 meV per atom in nine of ten, but about one magnetic run in fifty ended in another state."}, "notes": ["DFT took every step of the relaxation. No distortion of lower symmetry was looked for, except any that an order of spins or orbitals brings, so the crystal may be unstable against one.", "The hull is built from a list of measured and predicted phases of these elements, in the same method. Most of those were relaxed by a learned potential and then loosely by DFT, which in a few left the potential's cell as it was.", "In our tests the cohesive energies of 22 transition metals missed by 0.4 eV per atom on average, and a compound carries its elements' errors in proportion.", "The states at the Fermi level are averaged over about 0.1 eV.", "The formation energy is relative to ω-Zr (lower in r²SCAN than its usual form) and hcp Zn.", "Our list of phases has no other structure of this formula, so none was compared."], "caution": "Some of these results are doubtful; see the notes after them.", "structure": {"cell": {"a": 6.994, "c": 4.358}, "sites": [["Zr", "8h", 0.1909, 0.3816, 0], ["Zn", "2a", 0, 0, 0]], "relaxed_in": "r²SCAN", "before_relaxation": {"source": "a calculated one from the Alexandria database", "space_group": "I4/m", "cell": {"a": 7.03, "c": 4.349}, "sites": [["Zr", "8h", 0.194, 0.3857, 0], ["Zn", "2a", 0, 0, 0]]}}, "values": {"formation_energy_eV_per_atom": -0.051, "energy_above_hull_meV_per_atom": 78, "cohesive_energy_eV_per_atom": 4.9, "band_gap_eV": 0.0, "states_at_fermi_level_per_eV_per_atom": 0.92, "unenhanced_sommerfeld_coefficient_mJ_per_K2_per_mol_of_atoms": 2.16, "density_g_per_cm3": 6.7, "volume_Å3_per_atom": 21.32, "magnetic_order": "ferromagnetic", "kind_of_order_is_decided_in_this_method": false, "net_moment_μB_per_formula_unit": 0.43, "dimensions_of_bonding": 3, "is_polar": false, "nearest_neighbours_Å": {"Zr–Zr": 2.97, "Zr–Zn": 2.98}, "neighbours": {"Zr": "9 Zr at 2.97 to 3.27 Å and 3 Zn (1 at 2.98 and 2 at 3.18 Å) [cuboctahedron]", "Zn": "12 Zr (4 at 2.98 and 8 at 3.18 Å) [cuboctahedron]"}, "lowest_mixture_of_other_formulas": [{"formula": "Zr", "share_of_atoms": 0.6}, {"formula": "ZrZn", "space_group": "Pm-3m", "share_of_atoms": 0.4, "formation_energy_eV_per_atom": -0.322, "structure_is_from": "the Materials Project"}], "energy_above_that_mixture_meV_per_atom": 78, "lower_form_from_a_second_start": {"space_group": "I4/m", "cell": {"a": 8.097, "c": 3.281}, "sites": [["Zr", "8h", 0.2184, 0.416, 0], ["Zn", "2a", 0, 0, 0]]}}, "notes_on_the_results": {"notes": ["A second start reached a lower form with another magnetic state, so the kind of order isn't decided.", "Started from a learned potential's guess instead, DFT relaxes the crystal into another form, with space group I4/m and 21.51 Å³ per atom, which is 4 meV per atom lower. That form has no moments.", "Neighbours in that form: Zr has 2 Zn at 2.89 Å and 11 Zr (10 at 3.14 to 3.37 and 1 at 3.79 Å). Zn has 8 Zr at 2.89 Å and 2 Zn at 3.28 Å.", "The other values and the later notes are of the crystal, and not of that form.", "The magnetic order is undecided, since the lowest states are too close to rank with confidence. DFT often gives a metal weak moments that the real one lacks, so this one's may not be real."]}, "run_times": {"relaxation_and_ground_state": ["The learned potential PET-MAD, first guess at the structure, which DFT may not use (5 atoms): 21 s on 4 vCPUs (AMD EPYC).", "r²SCAN single point, 24 runs: from 6 s (5 atoms, 324 k-points, light settings) to 31 s (5 atoms, 320 k-points, spin-polarised, light settings) on 4 vCPUs (AMD EPYC), summing to 5.5 min.", "r²SCAN single point, 3 runs (10 atoms, spin-polarised, light settings): from 8 s (160 k-points) to 15 s (192 k-points) on 16 vCPUs (AMD EPYC), summing to 37 s.", "r²SCAN relaxation, 3 runs (5 atoms, spin-polarised): from 9 s (360 k-points, 5 steps) to 16 s (375 k-points, 7 steps) on 16 vCPUs (AMD EPYC), summing to 38 s.", "r²SCAN relaxation (5 atoms, 160 k-points, spin-polarised, 4 steps): 15 s on 4 vCPUs (AMD EPYC).", "r²SCAN single point with band energies (5 atoms, 864 k-points, bands at 282 k-points, spin-polarised): 11 s on 16 vCPUs (AMD EPYC).", "Together these used 47 vCPU-minutes."]}}